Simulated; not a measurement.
{"formula": "K2Pb5Cl12", "space_group": "C2/m", "property": "orbital make-up of the electronic states", "method": {"name": "r²SCAN+rVV10, with Löwdin's projections of the states", "program": "our DFT code", "known_error": "In our tests on 61 crystals, our DFT code and VASP agreed within 0.05 eV on a centre and 1 point on a share nine times in ten, but another choice of orbitals often changes a share by 10 to 60% of itself, and typically moves a centre by 0.1 eV, or by 0.3 for an early metal's d and 0.7 for a metal's p."}, "notes": ["Our DFT code projects the states on free atoms' orbitals, made orthogonal by Löwdin's method, and our own script averages over energy, so counts and shares are approximate.", "A shell's centre is the mean energy of the middle 80% of its filled states, over all its element's atoms, and its marks are the means around their 10% and 90% points. Its count includes its share of the bonds, so a formally empty shell has one too.", "Energies are from the valence-band top, and states are counted down to −17 eV. A shell may have gaps between its marks, so its centre is a mean and needn't be a level. Weight in a distant band can pull a mark far out, and the centre too.", "The shares of the highest filled and the lowest empty state are means over any states that are degenerate with them. Those within 0.3 eV can differ, since a flatter band nearby can outweigh that state.", "The rest of the states lies in shells that aren't named, such as most elements' outer s, or in no orbital, as between the atoms. Most metals' empty p shells aren't projected on, so their neighbours' counts and shares take in part of that weight.", "These states are calculated without spin–orbit coupling, which would split Pb 6p.", "The remaining notes are on the crystal's structure and ground state.", "Without spin–orbit coupling, the gap in r²SCAN+rVV10 of a halide of Tl or Pb is typically about 10% too narrow.", "With spin–orbit coupling a gap in r²SCAN+rVV10 is usually too narrow, so it needn't be nearer the real one than the gap without."], "values": {"filled_shells": {"K 3p": {"electrons_per_atom": 6.0, "centre_eV": -11.54, "lower_mark_eV": -11.6, "upper_mark_eV": -11.5}, "Pb 6s": {"electrons_per_atom": 2.0, "centre_eV": -6.14, "lower_mark_eV": -7.8, "upper_mark_eV": -0.9}, "Pb 6p": {"electrons_per_atom": 1.2, "centre_eV": null, "lower_mark_eV": null, "upper_mark_eV": -1.5}, "Cl 3p": {"electrons_per_atom": 5.5, "centre_eV": -1.68, "lower_mark_eV": -3.4, "upper_mark_eV": -0.7}}, "shares_within_0.3_eV_of_the_valence_band_top_percent": {"Cl 3p": 77, "Pb 6s": 20, "Pb 6p": 2, "the rest": 1}, "shares_within_0.3_eV_of_the_conduction_band_bottom_percent": {"Pb 6p": 76, "Cl 3p": 14, "Pb 6s": 2, "the rest": 8}, "shares_of_the_highest_filled_state_percent": {"Cl 3p": 76, "Pb 6s": 22, "Pb 6p": 1, "the rest": 1}, "shares_of_the_lowest_empty_state_percent": {"Pb 6p": 77, "Cl 3p": 12, "Pb 6s": 2, "the rest": 9}}, "structure": {"cell": {"a": 15.645, "b": 8.964, "c": 8.949, "beta": 114.76}, "sites": [["K", "4g", 0, 0.2323, 0], ["Pb", "2c", 0, 0, 0.5], ["Pb", "4i", 0.2867, 0, 0.0876], ["Pb", "4i", 0.2985, 0, 0.6008], ["Cl", "4i", 0.0924, 0, 0.8592], ["Cl", "4i", 0.4879, 0, 0.2114], ["Cl", "8j", 0.1311, 0.1966, 0.4468], ["Cl", "8j", 0.2076, 0.3082, 0.1439]], "relaxed_in": "r²SCAN+rVV10", "starting_structure": "a calculated one from the Alexandria database"}, "ground_state": {"method": "r²SCAN+rVV10", "program": "our DFT code", "energy_above_hull_meV_per_atom": 92, "magnetic_order": "none"}, "notes_on_the_results": {"notes": ["Part of Pb 6p lies far down, among the s bands, which pull its lower mark down to −14.1 eV, and can pull its centre too, which comes out at −4.23 eV, so neither is given as a value.", "The highest energy at which K 3p holds most of the states is −11.44 eV, and the next band begins 3.90 eV above that."]}, "run_times": {"this_property": ["Our DFT code, r²SCAN+rVV10 single point with density of states (19 atoms, 48 k-points, 448-point k-mesh for the density of states): 2.1 min on 16 vCPUs (Intel Xeon)."]}}